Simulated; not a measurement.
{"formula": "MnFe3Pd12", "space_group": "P4/mmm", "property": "magnetic ground state among collinear orders", "method": {"name": "r²SCAN", "program": "dft", "known_error": "On metals of V to Ni other than oxides and halides in our tests, it told rightly whether a magnet has a net moment or is an antiferromagnet in 82 of 96, made strong magnets' net moments 14% too large on average, and gave moments to 13 of 22 that have no magnetic order. Its competing phases and elements may have used any of our builds. Put on one zero, their energies agreed within 0.13 meV per atom in nine of ten, but about one magnetic run in fifty ended in another state."}, "notes": ["The moments are spins alone, and a site's is that within a sphere whose radius is about 0.4 of its atom's shortest bond.", "A label such as Fe1 counts that element's sites, in the structure's order.", "Moments that are too large can reverse the polarisation's sign, as they do in iron.", "r²SCAN puts the magnetic metals Cr, Fe and Co too low in energy beside many of their compounds, so one that has been made can seem unstable, most of all where that element is among its competing phases.", "In our tests r²SCAN made most magnetic metals' net moments too large, a few by over half. A weak moment can be several times too large, and even a large one may not be real."], "caution": "Some of these results are doubtful; see the notes after them.", "structure": {"cell": {"a": 3.869, "c": 15.484}, "sites": [["Mn", "1a", 0, 0, 0], ["Fe", "1b", 0, 0, 0.5], ["Fe", "2g", 0, 0, 0.2496], ["Pd", "1c", 0.5, 0.5, 0], ["Pd", "1d", 0.5, 0.5, 0.5], ["Pd", "2h", 0.5, 0.5, 0.2521], ["Pd", "4i", 0, 0.5, 0.1284], ["Pd", "4i", 0, 0.5, 0.376]], "relaxed_in": "r²SCAN", "starting_structure": "a calculated one from the Alexandria database"}, "values": {"magnetic_order": "ferromagnetic", "kind_of_order_is_decided_in_this_method": true, "net_moment_μB_per_formula_unit": 18.22, "magnetisation_T": 0.92, "site_moments_μB": {"Mn": 4.15, "Fe1": 3.56, "Fe2": 3.55, "Pd1": 0.27, "Pd2": 0.35, "Pd3": 0.35, "Pd4": 0.31, "Pd5": 0.36}, "spin_polarisation_at_fermi_level_percent": -45, "list_of_orders": [{"order": "parallel spins", "energy_meV_per_magnetic_atom": 0}, {"order": "Fe opposed to Mn (spins opposed in none of the Mn–Mn pairs at 3.87 Å, all of the Fe2–Mn pairs at 3.87 Å and none of the Fe1–Fe2 pairs at 3.88 Å)", "energy_meV_per_magnetic_atom": 52}, {"order": "spins opposed in none of the Mn–Mn pairs at 3.87 Å, none of the Fe2–Mn pairs at 3.87 Å and all of the Fe1–Fe2 pairs at 3.88 Å", "energy_meV_per_magnetic_atom": 62}, {"order": "spins opposed in all of the Mn–Mn pairs at 3.87 Å, none of the Fe2–Mn pairs at 3.87 Å and none of the Fe1–Fe2 pairs at 3.88 Å", "energy_meV_per_magnetic_atom": 105}]}, "ground_state": {"method": "r²SCAN", "program": "dft", "energy_above_hull_meV_per_atom": 2}, "notes_on_the_results": {"notes": ["By their coarse meshes of k-points, the list's energies can be several meV off.", "The polarisation is averaged over about 0.1 eV, and is negative since it favours the minority spin.", "This is the lowest state found from 15 collinear starts. The list's distances and energies, per Mn or Fe atom, are from rougher runs with fewer k-points, on the structure relaxed from parallel spins. With the two compared states relaxed and with the full k-points, the best other state lies 45 meV per Mn or Fe atom higher. The list leaves out further states, from +88 up."]}}